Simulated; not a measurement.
{"formula": "Ca5Ag2Ge", "space_group": "I4/mcm", "property": "optical response and colour of a metal", "method": {"name": "r²SCAN", "program": "dft", "known_error": "In our tests on 21 metals, its reflectance near 633 nm missed the measured one by 4 percentage points in the median, but by 19 to 28 in copper, TiN and AuAl₂, and in an earlier test by 38 in VN."}, "notes": ["The spectrum is that of independent particles, without local fields or spin–orbit coupling. The free electrons' damping isn't calculated, but taken as 0.1 eV. The transitions between bands are smeared by 0.1 eV, and their lifetimes, which would smooth peaks and dips, are left out.", "A reflectance is a flat surface's at normal incidence, and the colour is that of its mirror reflection in daylight. They and ε are means over polarisations. The film is free-standing and has that mean ε, and the sunlight is AM1.5G. The sphere is far smaller than the wavelength, and a value for a range is a mean over photon energy.", "r²SCAN puts the filled d bands of Ag too high, so any transitions from them begin too low, in a true metal by some tenths of an eV.", "The lowest plasmon is taken as the first energy at which ε₁ rises through zero with an ε₂ under 2, or under 5 if that zero is sharp. The strongest peak of energy loss can lie far higher. Over 8 eV ε₁ often grazes zero, so the plasmon can be many eV wide, and another zero could have counted. Its energy hasn't been tested against measurement."], "values": {"unscreened_plasma_energy_of_free_electrons_eV": 1.97, "polarisation_of_plasmon_and_onset": "none, as they are those of the mean ε", "lowest_plasmon_eV": 10.55, "interband_onset_eV": null, "reflectance_percent": {"450 nm": 48, "550 nm": 58, "633 nm": 59, "650 nm": 60}, "permittivity_at_633_nm": {"ε1": -6.7, "ε2": 14}, "interband_ε2": {"0.5 eV": 86, "0.75 eV": 46, "1 eV": 25, "1.25 eV": 16, "1.5 eV": 14, "2 eV": 13, "3 eV": 6.1, "5 eV": 3.4}, "plasmonic_quality_−ε1/ε2_at_633_nm": 0.47, "colour_CIELAB": {"L*": 80, "a*": 0, "b*": 8, "C*": 8}, "sunlight_absorbed_by_an_opaque_piece_percent": 41, "daylight_through_a_10_nm_film_percent": 39, "width_of_hyperbolic_range_eV": 0.0, "absorption_of_a_small_sphere_in_water_um2_per_um3": {"400 to 700 nm": 33, "700 to 1350 nm": 7.9}, "mean_interband_ε2_from_800_to_2500_nm": 34}, "structure": {"cell": {"a": 7.835, "c": 14.911}, "sites": [["Ca", "4c", 0, 0, 0], ["Ca", "16l", 0.1759, 0.6759, 0.1481], ["Ag", "8h", 0.3784, 0.8784, 0], ["Ge", "4a", 0, 0, 0.25]], "relaxed_in": "r²SCAN", "starting_structure": "a calculated one from the Alexandria database"}, "ground_state": {"method": "r²SCAN", "program": "dft", "energy_above_hull_meV_per_atom": 48, "magnetic_order": "none"}, "notes_on_the_results": {"notes": ["The mean ε₁ first rises through zero at 0.21 eV, but with an ε₂ of 145 that is too damped to count as a plasmon. The lowest zero that is sharp, or has little loss, is the plasmon at 10.55 eV.", "Up to 8 eV, the mean ε₂ of the transitions between bands has local peaks of 19 at 1.7 eV and 4.1 at 5.7 eV. It is already over 1 at 0.3 eV, the lowest energy that is looked at, so no onset is given. A clear window, in which it stays under 1 just above the plasmon, is looked for only where the plasmon lies under 5 eV.", "Between 0.5 and 5 eV, a small sphere of it in water absorbs with its most prominent peak at 3.72 eV, where its cross-section for each volume is 90 μm² per μm³ and ε is −2.6 + 3.7i for the polarisation that absorbs most. The sphere's plasmon needs ε₁ near −3.5 and a small ε₂.", "From 4.48 eV to 5.07 eV, ε₁ is negative for one polarisation and positive for another, and that is the widest of several such stretches. But to count as hyperbolic it has to be larger in size than ε₂ in both, and no such range is 0.05 eV wide. Within that stretch it comes nearest at 4.84 eV, where ε is −0.34 + 3.6i across c and 0.34 + 3.7i along c."]}, "run_times": {"this_property": ["r²SCAN single point with independent-particle optics (16 atoms, 147 k-points, 277 bands, k·p interpolation between the k-points): 5.7 min on 4 vCPUs (Intel Xeon)."]}}